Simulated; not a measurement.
{"formula": "Mg3Ni4In", "space_group": "P4/mmm", "property": "plasma frequency and Fermi velocity", "method": {"name": "r²SCAN", "program": "The DFT code and BoltzTraP2 26.3.1", "known_error": "In our tests on 28 metals, its plasma frequencies missed the measured ones by 13% in the median and were mostly too high, most of all in the magnets Fe and FeSn, at 1.7 and 2.6 times the measured."}, "notes": ["BoltzTraP2 interpolated the bands from 1088 irreducible k-points. The sums over the Fermi surface are at 300 K, without spin–orbit coupling. The plasma frequency is Drude's, unscreened. All electrons are taken to have one mean free path λ, which isn't calculated. Correlations that make electrons heavier are left out.", "These are the figures of the magnetic order that is given, and can change much with that order."], "caution": "The crystal's structure or ground state is in some doubt; see the notes after the results.", "values": {"plasma_frequency_eV": 5.58, "rms_fermi_velocity_1e5_m_per_s": 5.68, "resistivity_times_mean_free_path_1e-16_ohm_m2": 11.1, "lowest_plasma_frequency_eV": 5.37, "highest_plasma_frequency_eV": 5.68, "resistivity_times_mean_free_path_along_best_axis_1e-16_ohm_m2": 10.9, "resistivity_times_mean_free_path_along_worst_axis_1e-16_ohm_m2": 11.5, "spin_polarisation_of_current_percent": 54}, "structure": {"cell": {"a": 4.293, "c": 6.104}, "sites": [["Mg", "1a", 0, 0, 0], ["Mg", "1b", 0, 0, 0.5], ["Mg", "1c", 0.5, 0.5, 0], ["Ni", "4i", 0, 0.5, 0.2475], ["In", "1d", 0.5, 0.5, 0.5]], "relaxed_in": "r²SCAN", "starting_structure": "a calculated one from the Alexandria database"}, "ground_state": {"method": "r²SCAN", "program": "dft", "energy_above_hull_meV_per_atom": 46, "magnetic_order": "ferromagnetic", "kind_of_order_is_decided_in_this_method": false}, "notes_on_the_results": {"notes": ["The plasma frequency is 5.68 eV in the ab plane and 5.37 along c, with a root mean square of 5.58.", "The resistivity times λ is 10.9 × 10⁻¹⁶ Ω m² in the ab plane and 11.5 along c, with a harmonic mean of 11.1.", "The mean plasma frequency is 4.90 eV for the majority spin and 2.67 eV for the minority spin, which add in squares. In these sums the two spins have 0.19 and 0.33 states per eV and atom, with root-mean-square velocities of 8.18 and 3.43 × 10⁵ m/s. With one relaxation time, the current's spin polarisation is 54%, in favour of the majority spin.", "The remaining notes are on the crystal's structure and ground state.", "The magnetic order is undecided, since the lowest states are too close to rank with confidence. DFT often gives a metal weak moments that the real one lacks, so this one's may not be real."]}, "run_times": {"this_property": ["r²SCAN single point with band energies, 8 runs (8 atoms, 768 k-points, spin-polarised): from 11 s (bands at 180 k-points) to 23 s (bands at 320 k-points) on 16 vCPUs (AMD EPYC), summing to 2.5 min.", "BoltzTraP2, band interpolation and Boltzmann transport, 4 runs (8 atoms, 14 bands): from 16 s (75 irreducible k-points) to 26 s (1,088 irreducible k-points) on 4 vCPUs (AMD EPYC), summing to 82 s.", "Together these used 45 vCPU-minutes."]}}